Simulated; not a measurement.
{"formula": "PbTe", "space_group": "Fm-3m", "property": "surface energy and band edges", "of": {"face": "(1 1 1)", "termination": "half a plane of Pb, with Te at 1.87 Å beneath it as cut"}, "method": {"name": "r²SCAN+rVV10 on a slab, with HSE06 for the band edges that are marked so", "program": "dft", "known_error": "In our tests on ten faces, ionisation energies were on average 0.4 eV off in HSE06 and 0.8 in r²SCAN, and up to 1.1 and 1.7 too low (MgO), and seven faces' affinities 0.3 and 0.4 eV off on average, and up to 0.9 and 1.2; the surface energy is untested."}, "notes": ["The cut leaves half of one plane on each side, and a face that ends in a whole plane can have very different values. The measurements needn't be of this ending.", "The cut breaks 16.4 Pb–Te (3.25 Å) bonds per nm², for the two new faces together.", "The slab is bare and stoichiometric. A learned potential (PET-OMat) chose its cut and starting positions, from which r²SCAN+rVV10 relaxed it, with its middle held. A reconstruction may have been missed.", "The remaining notes are on the crystal's structure and ground state.", "The ground state's two gaps alone don't show whether spin–orbit coupling has inverted the bands.", "Without spin–orbit coupling, the gap in r²SCAN+rVV10 of a compound of Pb, Bi or Po can be far wider than the real one, as it is in PbTe and Bi₂Te₃.", "With spin–orbit coupling a gap in r²SCAN+rVV10 is usually too narrow, unless the bands are inverted, so it needn't be nearer the real one than the gap without."], "caution": "Some of these results are doubtful; see the notes after them.", "values": {"surface_energy_J_per_m2": 0.48, "ionisation_energy_eV": 4.27, "electron_affinity_eV": 3.25, "ionisation_energy_hse06_eV": 4.32, "electron_affinity_hse06_eV": 3.17, "gap_at_face_eV": 1.02, "tensile_surface_stress_averaged_over_directions_N_per_m": 0.2, "outer_atoms_move_out_from_slab_middle_A": {"Pb": -0.42}}, "measured": ["The measured electron affinity is 4.6 ± 0.3 eV, by photoemission (Spicer and Lapeyre, Physical Review, 1965).", "A measured value depends on the face, and on how clean and flat the surface was.", "Measured on TePb (Fm-3m): electron affinity 4.6 eV (photoemission).", "Measured on PbTe (Fm-3m): electron affinity 4.6 eV.", "Measured on PbTe (Fm-3m): ionisation energy 4.9 eV (photoemission threshold).", "Measured on PbTe (Fm-3m): ionisation energy 5 eV (sum of gap and electron affinity)."], "structure": {"cell": {"a": 6.491}, "sites": [["Pb", "4a", 0, 0, 0], ["Te", "4b", 0.5, 0.5, 0.5]], "relaxed_in": "r²SCAN+rVV10", "starting_structure": "a calculated one from the Materials Project", "slab": {"atoms": 24, "thickness_A": 22.5, "surface_cell": {"a": 4.59, "b": 7.95, "gamma": 90.0}}}, "ground_state": {"method": "r²SCAN+rVV10", "program": "dft", "energy_above_hull_meV_per_atom": 0, "magnetic_order": "none"}, "notes_on_the_results": {"notes": ["The values leave out spin–orbit coupling, which takes the crystal's gap from 1.02 to 0.09 eV, and can move both band edges. If it inverts the bands, the real face may have states that cross the gap.", "Another cut of this face gives 0.6 J/m².", "The remaining notes are on the crystal's structure and ground state.", "The crystal's relaxation moved far from the starting structure.", "The crystal's relaxation began in space group Pnma with 8 atoms in the primitive cell, and ended within 0.03 Å of the higher symmetry of space group Fm-3m."]}, "run_times": {"this_property": ["The learned potential PET-OMat, first guess at the structure, which DFT may not use (2 atoms): 11 s on 4 vCPUs (AMD EPYC).", "The learned potential PET-OMat, screening and relaxations of candidate slabs, 3 runs (at most 128 atoms): from 19 s (1 face) to 57 s (8 faces) on 16 vCPUs, summing to 1.9 min.", "r²SCAN+rVV10 relaxation in a fixed cell, 2 runs (16 k-points, cell with vacuum, 4 steps): 13 s (10 atoms) and 19 s (14 atoms) on 4 vCPUs (AMD EPYC).", "r²SCAN+rVV10 relaxation in a fixed cell, 8 runs (cell with vacuum): from 16 s (16 atoms, 12 k-points, 5 steps) to 64 s (60 atoms, 6 k-points, 4 steps) on 16 vCPUs, summing to 4.0 min.", "r²SCAN+rVV10 single point, 12 runs: from 5 s (2 atoms, 200 k-points) to 24 s (22 atoms, 4 k-points, cell with vacuum) on 4 vCPUs (AMD EPYC), summing to 2.8 min.", "r²SCAN+rVV10 single point, 7 runs (cell with vacuum): from 12 s (24 atoms, 15 k-points) to 56 s (60 atoms, 8 k-points) on 16 vCPUs (AMD EPYC), summing to 2.7 min.", "r²SCAN+rVV10 single point with band energies, 5 runs (cell with vacuum): from 10 s (14 atoms, 25 k-points, bands at 17 k-points) to 1.7 min (60 atoms, 8 k-points, bands at 14 k-points) on 16 vCPUs (AMD EPYC), summing to 3.4 min.", "r²SCAN+rVV10 single point with band energies, 2 runs (2 atoms, bands at 1 k-point): 4 s (5×5×5 k-mesh) and 5 s (6×6×6 k-mesh) on 4 vCPUs (AMD EPYC).", "HSE06 single point with band energies (2 atoms, 6×6×6 k-mesh, bands at 1 k-point): 5 s on 16 vCPUs (Intel Xeon).", "HSE06 single point, 4 runs (cell with vacuum): from 30 s (10 atoms, 9 k-points) to 6.3 min (22 atoms, 4 k-points) on 16 vCPUs (AMD EPYC), summing to 13 min.", "HSE06 single point (44 atoms, 2 k-points, cell with vacuum): 9.6 min on 32 vCPUs (AMD EPYC).", "Together these used 12 vCPU-hours.", "These runs were for 5 cuts of its faces together."]}}